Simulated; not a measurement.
{"formula": "Mo3Cr3C", "space_group": "Fd-3m", "property": "electric field gradients and quadrupole couplings", "method": {"name": "r²SCAN", "program": "dft", "known_error": "In our tests on 74 crystals, none a known magnet or with a U, 83 quadrupole couplings lay typically 10% from the measured ones, but small ones can be far off, and in four salts with nearly degenerate d orbitals Fe's Mössbauer splittings were mostly 1.6 to 3 times too large."}, "notes": ["The gradients are for atoms at rest. Vzz is the tensor's principal value of largest size. A coupling is the size of eQVzz/h, for the isotope's tabulated quadrupole moment Q (Stone, IAEA, INDC(NDS)-0833, 2021). A site's number counts its element's sites in the structure's order.", "The gradients are those of the magnetic state, whose order, uneven filling of the orbitals or slight distortion can give a site a gradient or an asymmetry that the structure's symmetry forbids. Where it makes a site's atoms differ, the largest is given. An NQR line leaves out the hyperfine field of that order, which would split it.", "The remaining notes are on the crystal's structure and ground state.", "r²SCAN puts the magnetic metals Cr, Fe and Co too low in energy beside many of their compounds, so one that has been made can seem unstable, most of all where that element is among its competing phases.", "r²SCAN can give a metal moments that are too large, or that the real one lacks, and can choose the wrong order."], "caution": "Some of these results are doubtful; see the notes after them.", "structure": {"origin_choice": 2, "cell": {"a": 11.224}, "sites": [["Mo", "48f", 0.432, 0.125, 0.125], ["Cr", "16c", 0, 0, 0], ["Cr", "32e", 0.2074, 0.2074, 0.2074], ["C", "16d", 0.5, 0.5, 0.5]], "relaxed_in": "r²SCAN", "starting_structure": "a calculated one from the Alexandria database"}, "values": {"sites": {"Mo": {"Vzz_1e21_V_per_m2": 4.68, "asymmetry": 0.56, "isotope": "95Mo", "quadrupole_coupling_size_MHz": 2.49, "highest_NQR_line_MHz": 0.708}, "Cr1": {"Vzz_1e21_V_per_m2": -3.51, "asymmetry": 0.0, "Vzz_axis": "along ⟨111⟩", "isotope": "53Cr", "quadrupole_coupling_size_MHz": 12.7, "highest_NQR_line_MHz": 6.37}, "Cr2": {"Vzz_1e21_V_per_m2": 0.27, "asymmetry": 0.0, "Vzz_axis": "along ⟨111⟩", "isotope": "53Cr", "quadrupole_coupling_size_MHz": 0.974, "highest_NQR_line_MHz": 0.487}, "C": {"Vzz_1e21_V_per_m2": 0.04}}}, "ground_state": {"method": "r²SCAN", "program": "dft", "energy_above_hull_meV_per_atom": 148, "magnetic_order": "ferrimagnetic"}, "notes_on_the_results": {"notes": ["By Löwdin's projections, Cr1's d orbitals hold 5.12 electrons, and dxy + dx²−y² − (dxz + dyz)/2 − dz² is −0.19, with z along the axis of Vzz; Cr2's d orbitals hold 5.11 electrons, and dxy + dx²−y² − (dxz + dyz)/2 − dz² is +0.03, with z along the axis of Vzz. These counts move charge from anions to cations, so they compare only between sites with like neighbours, and to about 0.03 electron. A positive imbalance makes Vzz more positive, but uneven p orbitals, which aren't counted, often outweigh it.", "At Mo and C, a coarser mesh of k-points may change the gradient by up to a quarter, or by 0.04 × 10²¹ V/m² where it is small.", "At C the asymmetry comes out as 0.00. Only Vzz is given as a value, and it shows only that the gradient is near zero, since in a metal so small a one may be mostly the k-mesh's noise."]}, "run_times": {"this_property": ["r²SCAN single point with electric field gradients, 2 runs (28 atoms, spin-polarised): 35 s (6×6×6 k-mesh) and 51 s (7×7×7 k-mesh) on 16 vCPUs (AMD EPYC).", "r²SCAN single point (28 atoms, 7×7×7 k-mesh, spin-polarised): 57 s on 16 vCPUs (AMD EPYC).", "Together these used 38 vCPU-minutes."]}}